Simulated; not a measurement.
{"material": "amorphous Sn₇₀Zn₃₀ oxide", "nominal_atomic_percent": {"O": 62.96, "Sn": 25.93, "Zn": 11.11}, "how_its_cells_were_made": "The learned potential PET-MAD-S 1.6 cooled 6 melts of about 100 atoms (starting temperature 3200 to 3700 K) at 70 to 81 K/ps, with its pressure corrected to DFT's, to 45% of their starting temperature, and then to 300 K in a few ps. VASP, in r²SCAN+rVV10 without spin, then relaxed each glass's atoms and volume at 0 K. Springs kept the hot anions from pairing. So fast a quench leaves more disorder than a real glass has, and the composition may really crystallise or unmix.", "cell": "Number 5 of 6. One cell's values scatter about the glass's.", "atoms_in_the_cell": {"O": 63, "Sn": 26, "Zn": 11}, "structure": {"method": "A learned potential's quench, last relaxed in r²SCAN+rVV10 by our DFT code.", "cubic_cell_side_angstrom": 10.858, "positions_angstrom": {"O": [[9.11, 2.26, 10.52], [2.36, 5.1, 8.79], [3.21, 4.78, 3.19], [4.51, 2.74, 4.89], [8.41, 0.37, 8.18], [1.44, 6.33, 4.97], [8.93, 10.66, 2.95], [5.58, 6.75, 3.83], [1.36, 7.81, 7.24], [10.37, 8.04, 3.47], [9.1, 7.41, 0.72], [9.6, 3.15, 5.27], [6.86, 4.49, 5.26], [4.56, 1.49, 8.18], [7.53, 8.9, 4.84], [7.2, 2.57, 7.71], [2.19, 2.55, 8.7], [5.41, 4.5, 8.6], [1.54, 2.92, 4.96], [9.95, 0.55, 5.74], [7.85, 7.42, 9.24], [1.59, 2.72, 1.99], [0.98, 6.72, 1.29], [8.99, 2.78, 2.34], [2.1, 8.09, 10.04], [6.43, 9.85, 7.11], [6.17, 9.75, 9.86], [6.18, 7.12, 0.57], [4.87, 7.37, 8.96], [1.77, 9.99, 2.11], [7.13, 4.86, 10.6], [0.59, 4.77, 6.93], [10.44, 2.09, 8.1], [8.16, 6.09, 2.94], [3.73, 8.4, 5.42], [2.18, 0.26, 6.7], [0.27, 0.97, 3.4], [6.13, 3.67, 2.32], [0.75, 10.47, 8.88], [3.2, 7.71, 2.96], [10.82, 4.73, 3.05], [9.46, 9.61, 10.14], [6.46, 1.19, 2.88], [4.06, 8.91, 1.0], [3.9, 1.78, 1.86], [5.12, 9.56, 3.55], [1.2, 9.49, 4.84], [9.86, 8.66, 7.03], [3.84, 5.57, 6.2], [9.47, 4.89, 0.89], [6.38, 1.81, 10.25], [9.19, 4.44, 8.81], [3.69, 5.73, 0.37], [6.94, 9.13, 1.78], [6.55, 6.92, 6.44], [10.82, 6.66, 9.42], [0.76, 4.15, 10.58], [2.84, 0.7, 4.09], [0.39, 1.23, 0.32], [3.76, 9.78, 8.19], [7.6, 1.52, 5.12], [3.12, 0.13, 10.45], [9.58, 6.22, 5.38]], "Sn": [[1.83, 5.98, 10.5], [6.28, 0.53, 8.55], [10.0, 0.66, 9.64], [5.32, 5.82, 10.15], [0.2, 8.54, 8.79], [10.61, 3.15, 1.21], [10.07, 6.45, 2.27], [7.05, 10.26, 3.4], [1.12, 0.89, 5.21], [0.07, 7.81, 5.47], [8.87, 1.97, 6.78], [7.64, 3.23, 9.55], [4.07, 8.97, 9.93], [9.29, 1.57, 3.86], [6.28, 2.85, 4.15], [3.07, 2.84, 3.5], [7.58, 6.36, 4.8], [0.19, 4.56, 5.0], [9.02, 5.99, 10.07], [2.2, 0.93, 1.19], [7.71, 8.69, 10.85], [0.56, 3.79, 8.61], [2.7, 0.64, 8.55], [3.51, 6.27, 4.38], [3.06, 9.6, 3.83], [5.29, 7.89, 2.19]], "Zn": [[10.75, 9.88, 3.0], [2.64, 9.17, 6.76], [5.63, 5.1, 6.72], [8.37, 9.74, 6.56], [2.1, 8.28, 1.28], [3.89, 3.39, 8.47], [6.47, 8.06, 8.04], [5.73, 1.98, 1.23], [5.64, 8.64, 5.57], [2.21, 6.02, 7.11], [7.75, 4.48, 1.86]]}}, "density": {"method": "The volume that VASP's r²SCAN+rVV10 gave after the learned potential's quench.", "known_error": "It was 4% from the measured density (root mean square) in 45 oxide glasses and dense films.", "g_per_cm3": 6.24}, "thermal_conductivity": {"method": "Calculated by the harmonic theory of Allen and Feldman, in r²SCAN+rVV10 without spin, by our plane-wave PAW DFT code. That relaxed the cell's atoms again at its volume, to 0.003 eV/Å, and found its force constants by perturbation theory, at 500 eV and Γ. They were interpolated to 4×4×4 wavevectors, with the long-ranged forces of the Born charges. A mode's diffusivity sums its couplings to the others by the heat flux, and we gave that sum's delta function a Gaussian's standard deviation of 1 meV, which is four spacings of the lower half of the modes. The modes have Bose–Einstein statistics, and the structure is frozen at every temperature. Anharmonicity, the long free paths of sound waves, any electrons' heat and a film's interfaces are left out.", "known_error": "It usually reads low, and it failed its check on films. For about 55 bulk oxide glasses at room temperature, it gave a median 0.8 of the measured value, and 0.65 to 1.1 for eight in ten. About a quarter of those were measured as diffusivities, which we multiplied by our own heat capacities. For 19 oxide and nitride films the median was 0.8 too, but that range was 0.5 to 1.6, and it predicted the changes between one laboratory's films no better than assuming none. In–Zn and In–Ga–Zn oxides read 0.45 to 0.75, and no oxide of Hf or Zr could be checked. Other temperatures are nearly unchecked, and the cold values can be much lower still, as Si₃N₄'s was at 100 K.", "at_300_k_w_per_m_k": 0.774, "along_x_y_and_z_at_300_k_w_per_m_k": [0.792, 0.774, 0.757], "by_temperature_w_per_m_k": {"100 K": 0.424, "150 K": 0.565, "200 K": 0.661, "250 K": 0.728, "300 K": 0.774, "400 K": 0.831, "500 K": 0.862, "600 K": 0.88}}, "dielectric_response": {"method": "Perturbation theory in r²SCAN+rVV10 by our DFT code, on a shifted 2×2×2 mesh, with the ions' part from the harmonic modes at Γ. One soft mode can dominate that part in a cell.", "known_error": "These weren't themselves checked against measurements. In 356 oxide cells both constants were a median 2% above those of a method in VASP, whose static constant erred by about 25% against measured oxides. That one was 1.6 to 1.8 times too high for five of nine films with much La or Zr, and only 0.4 to 0.6 of the four highest measured constants, those of Nb₂O₅, SrTa₂O₆, LaLuO₃ and a bismuth borate.", "electronic_dielectric_constant": 4.21, "static_dielectric_constant": 13.9, "mean_born_charges_e": {"O": -2.06, "Sn": 4.05, "Zn": 2.19}}, "run_times": ["r²SCAN+rVV10 relaxation, perturbation theory with a field and Allen–Feldman sums in our DFT code (100 atoms): 700 s on 16 vCPUs (AMD EPYC)."]}